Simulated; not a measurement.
{"formula": "AgSbTeO6", "space_group": "P-31c", "property": "elastic stiffness", "method": {"name": "r²SCAN, from the stresses under strains of about 1% with the atoms relaxed, at 0 K", "program": "dft", "known_error": "In our tests of r²SCAN on semiconductors and insulators without moments, the bulk modulus was typically 6% from the measured one (167 crystals), and the shear modulus 4%, mostly too high (57)."}, "notes": ["The constants are the independent ones, in Voigt's notation, with x along a and y in the plane of a and b.", "The first three moduli are a polycrystal's, as Hill's means of Reuss's and Voigt's bounds, and they give the sound speeds and the Debye temperature. The hydrostatic bulk modulus is a single crystal's, in the limit of zero pressure. The minimum conductivity is Cahill's estimate of what vibrations alone would carry in the same solid fully disordered, at high temperature, and isn't the crystal's.", "An elastically stable crystal can still have unstable vibrations.", "The values leave out spin–orbit coupling.", "The remaining notes are on the crystal's structure and ground state.", "r²SCAN puts Cu's and Ag's filled d levels too high, so such a compound's gap is typically 0.8 to 1.5 eV too narrow, and can close."], "caution": "Some of these results are doubtful; see the notes after them.", "structure": {"cell": {"a": 5.25, "c": 10.4}, "sites": [["Ag", "2b", 0, 0, 0], ["Sb", "2c", "1/3", "2/3", 0.25], ["Te", "2d", "2/3", "1/3", 0.25], ["O", "12i", 0.0082, 0.3812, 0.6455]], "relaxed_in": "r²SCAN", "starting_structure": "a calculated one from the Alexandria database"}, "values": {"bulk_modulus_GPa": 83.5, "shear_modulus_GPa": 28.4, "young_modulus_GPa": 76.6, "poisson_ratio": 0.35, "elastically_stable": true, "elastic_constants_GPa": {"C11": 233, "C12": 127, "C13": 40.8, "C33": 65.4, "C44": 11.3, "C15": 2.3}, "density_g_per_cm3": 6.06, "hydrostatic_bulk_modulus_GPa": 61.7, "bulk_modulus_bounds_GPa": [61.7, 105], "shear_modulus_bounds_GPa": [20.2, 36.6], "universal_anisotropy_index": 4.8, "bulk_over_shear_modulus": 2.94, "young_moduli_along_x_y_z_GPa": [157, 157, 56.1], "linear_compressibilities_along_x_y_z_per_TPa": [1.22, 1.22, 13.8], "longitudinal_sound_speed_km_per_s": 4.48, "transverse_sound_speed_km_per_s": 2.17, "mean_sound_speed_km_per_s": 2.43, "debye_temperature_K": 302, "minimum_lattice_thermal_conductivity_W_per_m_K": 0.85}, "ground_state": {"method": "r²SCAN", "program": "dft", "energy_above_hull_meV_per_atom": 0, "magnetic_order": "none"}, "notes_on_the_results": {"notes": ["The crystal is so anisotropic that its polycrystal's moduli are only a rough guide."]}, "run_times": {"this_property": ["r²SCAN relaxation in a fixed cell for the elastic constants, 2 runs (18 atoms, 256 k-points): 56 s (2 steps) and 2.1 min (5 steps) on 4 vCPUs (Intel Xeon).", "r²SCAN relaxation in a fixed cell for the elastic constants (18 atoms, 256 k-points, 5 steps): 4 s on one H100 GPU.", "r²SCAN relaxation in a fixed cell for the elastic constants, 2 runs (18 atoms, 256 k-points, 5 steps): 42 to 48 s each on 16 vCPUs (Intel Xeon).", "Together these used 36 vCPU-minutes and 4 s of an H100."]}}